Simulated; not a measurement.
{"formula": "LiMn2SnO6", "space_group": "P1", "property": "orbital make-up of the electronic states", "method": {"name": "r²SCAN+U (U = 1.7 eV on Mn), with Löwdin's projections of the states", "program": "our DFT code", "known_error": "In our tests on eleven compounds of Cr to Ni, VASP's U, which acts on other orbitals than our DFT code's, gave the d states 1 to 9 points more of the valence edge, in one made the lowest empty state another band's, and moved the d states' centre up by up to 0.4 eV and the anion's p down by up to 0.6 in the five where those were compared, while another choice of orbitals often changes a share by 10 to 60% of itself."}, "notes": ["Our DFT code projects the states on free atoms' orbitals, made orthogonal by Löwdin's method, and our own script averages over energy, so counts and shares are approximate.", "A shell's centre is the mean energy of the middle 80% of its filled states, over all its element's atoms, and its marks are the means around their 10% and 90% points. Its count includes its share of the bonds, so a formally empty shell has one too.", "What a shell has below the lowest energy that is counted, as in the 2s bands of N, O and F, is left out, so its count can be short.", "Energies are from the valence-band top, and states are counted down to −12 eV, or −17 for Sn 5s. A shell may have gaps between its marks, so its centre is a mean and needn't be a level. Weight in a distant band can pull a mark far out, and the centre too.", "The U lowers the filled states of the shell that it acts on and raises the empty ones, so these figures depend on its size.", "The shares of the highest filled and the lowest empty state are means over any states that are degenerate with them. Those within 0.3 eV can differ, since a flatter band nearby can outweigh that state.", "The rest of the states lies in shells that aren't named, such as most elements' outer s, or in no orbital, as between the atoms. Most metals' empty p shells aren't projected on, so their neighbours' counts and shares take in part of that weight.", "These states are calculated without spin–orbit coupling, which would split Sn 5p.", "The remaining notes are on the crystal's structure and ground state.", "In our tests on oxides, the gap in r²SCAN with a U missed measured ones by 0.5 eV on average, and was about as often too wide as too narrow.", "r²SCAN+U can choose the wrong magnetic order, or give one to a crystal that really has none."], "caution": "The crystal's structure or ground state is in some doubt; see the notes after the results.", "values": {"filled_shells": {"Mn 3d": {"electrons_per_atom": 4.8, "centre_eV": -4.47, "lower_mark_eV": -6.5, "upper_mark_eV": -1.8}, "Sn 5s": {"electrons_per_atom": 0.6, "centre_eV": -7.32, "lower_mark_eV": -8.1, "upper_mark_eV": -4.1}, "Sn 5p": {"electrons_per_atom": 0.8, "centre_eV": -5.05, "lower_mark_eV": -6.7, "upper_mark_eV": -2.8}, "O 2p": {"electrons_per_atom": 5.0, "centre_eV": -3.64, "lower_mark_eV": -6.3, "upper_mark_eV": -1.7}}, "shares_within_0.3_eV_of_the_valence_band_top_percent": {"O 2p": 58, "Mn 3d": 37, "Sn 5p": 1, "the rest": 4}, "shares_within_0.3_eV_of_the_conduction_band_bottom_percent": {"Mn 3d": 56, "O 2p": 36, "Sn 5p": 1, "the rest": 7}, "shares_of_the_highest_filled_state_percent": {"O 2p": 61, "Mn 3d": 36, "the rest": 3}, "shares_of_the_lowest_empty_state_percent": {"Mn 3d": 58, "O 2p": 33, "Sn 5p": 1, "the rest": 8}, "other_spins_edge_below_the_valence_band_top_eV": 1.48, "other_spins_edge_above_the_conduction_band_bottom_eV": 2.06, "top_and_bottom_have_opposite_spins": false}, "structure": {"cell": {"a": 5.007, "b": 5.11, "c": 5.308, "alpha": 63.53, "beta": 89.67, "gamma": 61.4}, "sites": [["Li", "1a", 0, 0, 0], ["Mn", "1a", 0.214, 0.5643, 0.6328], ["Mn", "1a", 0.7266, 0.5464, 0.1449], ["Sn", "1a", 0.5128, 0.9713, 0.5292], ["O", "1a", 0.1144, 0.0374, 0.3626], ["O", "1a", 0.3202, 0.11, 0.8312], ["O", "1a", 0.4495, 0.446, 0.3611], ["O", "1a", 0.5753, 0.4864, 0.844], ["O", "1a", 0.8365, 0.7229, 0.3559], ["O", "1a", 0.9357, 0.722, 0.8474]], "relaxed_in": "r²SCAN+U (U = 1.7 eV on Mn)", "starting_structure": "a calculated one from the Alexandria database"}, "ground_state": {"method": "r²SCAN+U", "program": "our DFT code", "energy_above_hull_meV_per_atom": 106, "magnetic_order": "ferromagnetic"}, "notes_on_the_results": {"notes": ["The remaining notes are on the crystal's structure and ground state.", "The gap depends on the magnetic order: on the k-points of the final runs in r²SCAN+U, an order with opposed spins at +9.9 meV per Mn has a gap of about 0.6 eV, where the given order has none.", "The electrons with a U may settle in several states, and this is the lowest that a search found in this cell."]}, "run_times": {"this_property": ["Our DFT code, r²SCAN+U single point with density of states (10 atoms, 648 k-points, 2,184-point k-mesh for the density of states, spin-polarised): 5.3 min on 16 vCPUs (Intel Xeon)."]}}